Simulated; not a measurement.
{"material": "amorphous ScTaO₄ on monolayer MoS₂", "family": "amorphous insulators on monolayer channels", "design": {"channel": "MoS2", "host": "Ta", "guest": "Sc", "share": 0.5, "nitrogen": 0}, "what": "one periodic stack of amorphous ScTaO₄ and monolayer MoS₂, with two interfaces", "formula": "Mo12Sc19Ta19H8O80S24", "method": "A stack is periodic, with one perfect trigonal prismatic sheet of 12 formula units between the two faces of a film of the insulator. The film was melted and quenched alone by the learned potential PET-MAD, with every mass set to 25 u, and four hydrogens on each face, which extra anions balance (two H₂O in an oxide). Restraints kept it within 21 Å, the anions apart, and each hydrogen on an anion near its face. That potential, with D3's dispersion, laid the sheet on the film and set the stack's height. Then r²SCAN+rVV10 relaxed its atoms for up to about eight steps at Γ, and r²SCAN at one other k-point lined up the sheet and the film's middle by the potentials at their atoms. The insulator's edges are medians over 6 cells of the glass alone, which PET-MAD quenched and r²SCAN relaxed. They are from PBE0 with 1/ε∞ of exact exchange, in one snapshot of PET-MAD's zero-point and 300 K vibrations. The sheet is cut from the 2H crystal, as r²SCAN+rVV10 relaxes that. Its edges are the free sheet's in HSE06, each moved as spin–orbit coupling moves r²SCAN's. The code is our DFT code, but for the crystal, the spin–orbit shifts and the glass's ε∞, which are VASP's.", "check_against_measurements": {"summary": "This method failed its check, against 20 barriers for holes by photoemission on MoS₂ and WS₂ of one or more layers. A change of insulator was 1.31 eV off (root mean square), where 0.5 was allowed and predicting no change gives 1.28. The values were 1.0 eV off, and the worst, one each of TiO₂ and ZnO, 2.5 eV. Three changes of channel on silica were 0.95 eV off, against 0.57. Six conduction edges by internal photoemission were from 0.4 eV too low to 1.4 eV too high. These figures are from before hydrogen was tethered to the anions in the melt. The channel's gap, which the barrier for electrons subtracts, is unchecked, as are the density, the permittivity and the bonds.", "properties": {}}, "caveats": ["The barriers rest on the dipoles of the film's faces, which the potential and the assumed amount of hydrogen set, and the standard errors leave that out. The potential feels no long-range field, and nothing keeps a film unpolarised. So a stack's barriers are for the film's middle, between faces whose own can differ by 2 eV. An insulator that is grown on a sheet may meet it quite differently, and its screening of the sheet's gap isn't included.", "A stack has a gap if r²SCAN gives it over 0.3 eV at its one k-point. The others are averaged in, and the mean is unsound if they are the majority.", "By our own rule, a cell is partly crystallised if its cations' strongest Bragg peak is over half a perfect crystal's. Glassy ones have 0.15 to 0.4 of it, and some lie between.", "The hybrid's gaps of these glasses can miss those of real films by about 2 eV either way. Silica's is 9.9 eV against a measured 8.9 (Afanas'ev and Stesmans, 2000).", "The quick quench leaves defects in some films, such as molecules of water, or silicon with under four anions."], "this_stack": {"electron_barrier_ev": 2.152, "hole_barrier_ev": 1.506, "r2scan_gap_at_one_k_point_ev": 2.147}, "mean_of_all_stacks": {"electron_barrier_ev": 1.672, "hole_barrier_ev": 1.987, "percent_with_a_gap": 100.0}, "partly_crystallised": false, "strongest_bragg_peak_of_the_cations": 0.208, "closest_pair_across_without_hydrogen": {"atoms": "S–O", "angstrom": 3.03}, "hydrogens_on_no_anion": 0, "quench_ps": 15.0, "structure_from_learned_potential": {"lattice_angstrom": [[11.0, 0.0, 0.0], [-5.5, 9.526, 0.0], [0.0, 0.0, 26.053]], "sites_fractional": [["Mo", 0.1718, 0.6735, 0.0601], ["S", 0.8391, 0.3412, 0.0], ["S", 0.8386, 0.3408, 0.1194], ["Mo", 0.3397, 0.006, 0.0601], ["S", 0.0052, 0.674, 0.0006], ["S", 0.0049, 0.6728, 0.1199], ["Mo", 0.1718, 0.1752, 0.0606], ["S", 0.8364, 0.8394, 0.0016], ["S", 0.8375, 0.84, 0.1204], ["Mo", 0.3381, 0.507, 0.06], ["S", 0.0046, 0.1734, 0.0007], ["S", 0.0049, 0.175, 0.12], ["Mo", 0.5049, 0.8398, 0.0602], ["S", 0.1718, 0.5072, 0.0004], ["S", 0.1715, 0.5073, 0.1196], ["Mo", 0.5051, 0.3411, 0.0596], ["S", 0.1726, 0.0081, 0.002], ["S", 0.1726, 0.0075, 0.1198], ["Mo", 0.6705, 0.6727, 0.0606], ["S", 0.3376, 0.3404, 0.0004], ["S", 0.3391, 0.3414, 0.1199], ["Mo", 0.8376, 0.0069, 0.0606], ["S", 0.5051, 0.6734, 0.0005], ["S", 0.5041, 0.6733, 0.1199], ["Mo", 0.6735, 0.174, 0.0595], ["S", 0.3387, 0.8395, 0.0004], ["S", 0.3384, 0.8398, 0.1198], ["Mo", 0.8383, 0.5067, 0.0599], ["S", 0.5056, 0.1736, 0.0001], ["S", 0.5073, 0.1748, 0.1181], ["Mo", 0.0041, 0.8391, 0.0607], ["S", 0.6721, 0.5079, 0.0003], ["S", 0.6716, 0.5064, 0.1197], ["Mo", 0.0048, 0.3409, 0.0599], ["S", 0.6718, 0.0061, 0.0004], ["S", 0.671, 0.0073, 0.1198], ["O", 0.6604, 0.803, 0.6102], ["O", 0.6628, 0.3084, 0.5913], ["O", 0.5699, 0.0522, 0.2888], ["Ta", 0.9766, 0.5345, 0.6066], ["O", 0.3998, 0.793, 0.6544], ["Sc", 0.4526, 0.7792, 0.7348], ["O", 0.1637, 0.229, 0.8264], ["Sc", 0.7856, 0.2852, 0.4261], ["Ta", 0.0457, 0.2583, 0.4927], ["O", 0.4255, 0.4408, 0.7704], ["O", 0.81, 0.1302, 0.3889], ["Sc", 0.0601, 0.7578, 0.5224], ["O", 0.9088, 0.3094, 0.4902], ["O", 0.2475, 0.6967, 0.7552], ["O", 0.5701, 0.961, 0.4303], ["Ta", 0.6129, 0.9314, 0.6304], ["Ta", 0.959, 0.7681, 0.8501], ["Sc", 0.6076, 0.7504, 0.5345], ["Ta", 0.895, 0.8745, 0.4557], ["Sc", 0.7836, 0.8751, 0.7553], ["O", 0.0885, 0.9039, 0.5894], ["O", 0.6872, 0.7781, 0.4516], ["Ta", 0.7334, 0.5252, 0.711], ["Ta", 0.4905, 0.98, 0.4899], ["O", 0.1663, 0.1887, 0.5364], ["Ta", 0.5601, 0.659, 0.3918], ["O", 0.9219, 0.134, 0.5457], ["O", 0.6358, 0.1738, 0.4988], ["Sc", 0.356, 0.3753, 0.6993], ["O", 0.8419, 0.8765, 0.5328], ["O", 0.6934, 0.4663, 0.7802], ["O", 0.9378, 0.3527, 0.5934], ["O", 0.5022, 0.9656, 0.7689], ["O", 0.253, 0.6596, 0.3958], ["O", 0.7952, 0.0416, 0.7931], ["O", 0.8783, 0.2266, 0.7217], ["O", 0.6834, 0.6033, 0.3712], ["O", 0.5873, 0.5575, 0.5365], ["O", 0.3938, 0.1877, 0.3378], ["O", 0.1216, 0.6418, 0.4851], ["Sc", 0.7684, 0.1885, 0.5552], ["O", 0.1181, 0.5026, 0.6546], ["Sc", 0.9827, 0.2528, 0.6564], ["O", 0.404, 0.1412, 0.2304], ["O", 0.9147, 0.5881, 0.8651], ["O", 0.4944, 0.034, 0.6244], ["O", 0.604, 0.9578, 0.5496], ["Sc", 0.276, 0.9126, 0.6141], ["O", 0.3958, 0.062, 0.4486], ["O", 0.3334, 0.1371, 0.6421], ["O", 0.3981, 0.9226, 0.3558], ["O", 0.1627, 0.8712, 0.6903], ["O", 0.6298, 0.2134, 0.7039], ["O", 0.9029, 0.7079, 0.4633], ["O", 0.6733, 0.402, 0.4453], ["Sc", 0.1437, 0.0694, 0.6947], ["Ta", 0.2568, 0.601, 0.4656], ["Sc", 0.8404, 0.5769, 0.4014], ["O", 0.0101, 0.8904, 0.9043], ["O", 0.9013, 0.4492, 0.3879], ["O", 0.9861, 0.9953, 0.7457], ["O", 0.9427, 0.5909, 0.7513], ["O", 0.7382, 0.6899, 0.7159], ["O", 0.4062, 0.5053, 0.3482], ["O", 0.8878, 0.5673, 0.5515], ["O", 0.4088, 0.7652, 0.4913], ["Sc", 0.8606, 0.4339, 0.8106], ["O", 0.1503, 0.7002, 0.5911], ["Ta", 0.2675, 0.3589, 0.3881], ["Sc", 0.3736, 0.4238, 0.5506], ["O", 0.139, 0.23, 0.3431], ["Ta", 0.0115, 0.0155, 0.5668], ["O", 0.2058, 0.439, 0.5165], ["Ta", 0.341, 0.2615, 0.8133], ["Ta", 0.1209, 0.7514, 0.7458], ["O", 0.7725, 0.1093, 0.629], ["O", 0.4426, 0.2865, 0.5322], ["Ta", 0.2278, 0.7599, 0.3411], ["Ta", 0.312, 0.5881, 0.6356], ["O", 0.5614, 0.7397, 0.7945], ["Sc", 0.9493, 0.0817, 0.3632], ["O", 0.9268, 0.8955, 0.3845], ["Ta", 0.6858, 0.1148, 0.7575], ["O", 0.2232, 0.8911, 0.2892], ["O", 0.6547, 0.9194, 0.7045], ["O", 0.3573, 0.1088, 0.8393], ["O", 0.4034, 0.587, 0.6971], ["O", 0.1367, 0.2621, 0.708], ["O", 0.1173, 0.8458, 0.8061], ["Ta", 0.6279, 0.0138, 0.3559], ["Sc", 0.0077, 0.1942, 0.7738], ["O", 0.2412, 0.6463, 0.2896], ["O", 0.0815, 0.9476, 0.4931], ["Sc", 0.4918, 0.2388, 0.4067], ["O", 0.3119, 0.1885, 0.7423], ["Ta", 0.534, 0.2165, 0.6447], ["Ta", 0.3998, 0.0598, 0.2939], ["O", 0.4749, 0.4041, 0.8601], ["O", 0.8659, 0.5437, 0.6595], ["O", 0.3225, 0.9527, 0.5364], ["O", 0.4136, 0.5519, 0.4427], ["O", 0.7997, 0.7534, 0.8213], ["O", 0.3049, 0.4059, 0.6241], ["O", 0.5612, 0.4072, 0.6757], ["O", 0.7887, 0.0163, 0.309], ["Sc", 0.2911, 0.1111, 0.4999], ["O", 0.5736, 0.8084, 0.3539], ["Sc", 0.584, 0.5564, 0.8145], ["O", 0.0465, 0.7374, 0.3652], ["O", 0.1368, 0.3872, 0.4264], ["O", 0.0101, 0.3762, 0.812], ["O", 0.6188, 0.1825, 0.3763], ["O", 0.3194, 0.2594, 0.4327], ["O", 0.0143, 0.0786, 0.6344], ["O", 0.9883, 0.0987, 0.4474], ["O", 0.71, 0.2383, 0.8092], ["Sc", 0.6501, 0.4188, 0.5238], ["O", 0.4068, 0.6315, 0.5722], ["H", 0.0321, 0.8176, 0.3603], ["H", 0.7547, 0.9494, 0.2814], ["H", 0.2771, 0.584, 0.2969], ["H", 0.4414, 0.1465, 0.1965], ["H", 0.5738, 0.8043, 0.8219], ["H", 0.0916, 0.4183, 0.8339], ["H", 0.0759, 0.9357, 0.9327], ["H", 0.4047, 0.0643, 0.8237]]}, "structure_after_r2scan": {"lattice_angstrom": [[11.0, 0.0, 0.0], [-5.5, 9.526, 0.0], [0.0, 0.0, 26.053]], "sites_fractional": [["Mo", 0.2014, 0.7228, 0.0572], ["S", 0.8683, 0.3898, 0.9966], ["S", 0.8678, 0.3892, 0.1167], ["Mo", 0.368, 0.0557, 0.0568], ["S", 0.0347, 0.7224, 0.9975], ["S", 0.034, 0.7221, 0.1171], ["Mo", 0.2012, 0.2232, 0.0569], ["S", 0.8664, 0.8893, 0.9979], ["S", 0.8675, 0.8893, 0.1174], ["Mo", 0.3676, 0.5558, 0.0569], ["S", 0.034, 0.2224, 0.997], ["S", 0.0351, 0.2234, 0.117], ["Mo", 0.5345, 0.8896, 0.057], ["S", 0.2013, 0.5564, 0.997], ["S", 0.2011, 0.5558, 0.117], ["Mo", 0.5342, 0.3896, 0.0565], ["S", 0.2011, 0.0559, 0.9973], ["S", 0.2014, 0.0562, 0.1168], ["Mo", 0.7007, 0.7226, 0.0574], ["S", 0.3674, 0.3896, 0.9967], ["S", 0.3679, 0.3893, 0.1168], ["Mo", 0.8676, 0.0563, 0.0574], ["S", 0.5346, 0.7227, 0.9971], ["S", 0.5339, 0.7227, 0.117], ["Mo", 0.7017, 0.2229, 0.0565], ["S", 0.3678, 0.889, 0.997], ["S", 0.3681, 0.8898, 0.1171], ["Mo", 0.8675, 0.5558, 0.0569], ["S", 0.5345, 0.2227, 0.9966], ["S", 0.5355, 0.2233, 0.1159], ["Mo", 0.0338, 0.889, 0.0573], ["S", 0.7013, 0.5568, 0.9968], ["S", 0.7006, 0.5553, 0.1168], ["Mo", 0.0346, 0.3896, 0.0569], ["S", 0.7015, 0.0557, 0.9969], ["S", 0.7009, 0.0566, 0.117], ["O", 0.6536, 0.7893, 0.6119], ["O", 0.654, 0.2948, 0.5932], ["O", 0.5648, 0.0376, 0.2894], ["Ta", 0.9656, 0.5226, 0.6073], ["O", 0.3936, 0.7791, 0.6554], ["Sc", 0.4437, 0.7658, 0.736], ["O", 0.1556, 0.2162, 0.8277], ["Sc", 0.7746, 0.2696, 0.4276], ["Ta", 0.0359, 0.2451, 0.4936], ["O", 0.4199, 0.4261, 0.7717], ["O", 0.8046, 0.1216, 0.3877], ["Sc", 0.0496, 0.7444, 0.5231], ["O", 0.8979, 0.2949, 0.492], ["O", 0.2381, 0.681, 0.7563], ["O", 0.5674, 0.9542, 0.4314], ["Ta", 0.6038, 0.9169, 0.6313], ["Ta", 0.955, 0.7583, 0.85], ["Sc", 0.6006, 0.7365, 0.5361], ["Ta", 0.8852, 0.8607, 0.4563], ["Sc", 0.7733, 0.8601, 0.757], ["O", 0.0834, 0.8957, 0.5895], ["O", 0.6767, 0.7643, 0.4531], ["Ta", 0.7244, 0.5067, 0.7139], ["Ta", 0.483, 0.9684, 0.4907], ["O", 0.1565, 0.1759, 0.5361], ["Ta", 0.5502, 0.6448, 0.3935], ["O", 0.9138, 0.1223, 0.5478], ["O", 0.6264, 0.1612, 0.5018], ["Sc", 0.347, 0.361, 0.7008], ["O", 0.8334, 0.8621, 0.5339], ["O", 0.684, 0.4507, 0.7837], ["O", 0.9302, 0.3406, 0.596], ["O", 0.4926, 0.9523, 0.7695], ["O", 0.2433, 0.6464, 0.3968], ["O", 0.7853, 0.0267, 0.7948], ["O", 0.8698, 0.2112, 0.7232], ["O", 0.6708, 0.5862, 0.3728], ["O", 0.5771, 0.5426, 0.5371], ["O", 0.3857, 0.1735, 0.336], ["O", 0.111, 0.6282, 0.4861], ["Sc", 0.7605, 0.1769, 0.5576], ["O", 0.1128, 0.4998, 0.6562], ["Sc", 0.9729, 0.2369, 0.6577], ["O", 0.4031, 0.1165, 0.228], ["O", 0.911, 0.5798, 0.8671], ["O", 0.4861, 0.0207, 0.6261], ["O", 0.5934, 0.942, 0.5514], ["Sc", 0.2676, 0.9014, 0.6145], ["O", 0.391, 0.0524, 0.4491], ["O", 0.3239, 0.1219, 0.6434], ["O", 0.389, 0.9071, 0.3555], ["O", 0.1489, 0.8504, 0.6894], ["O", 0.6243, 0.2031, 0.7056], ["O", 0.8931, 0.694, 0.4638], ["O", 0.6634, 0.3859, 0.446], ["Sc", 0.1337, 0.0534, 0.6961], ["Ta", 0.2464, 0.5881, 0.4666], ["Sc", 0.8318, 0.562, 0.4018], ["O", 0.0214, 0.8924, 0.9012], ["O", 0.8923, 0.4335, 0.3898], ["O", 0.9751, 0.981, 0.7465], ["O", 0.9266, 0.5562, 0.751], ["O", 0.727, 0.67, 0.7204], ["O", 0.3959, 0.4948, 0.3489], ["O", 0.8756, 0.551, 0.5514], ["O", 0.3992, 0.7535, 0.4909], ["Sc", 0.8498, 0.4176, 0.8148], ["O", 0.1363, 0.6893, 0.5911], ["Ta", 0.2585, 0.3484, 0.3892], ["Sc", 0.3642, 0.4102, 0.551], ["O", 0.1315, 0.2191, 0.3441], ["Ta", 0.0021, 0.0035, 0.5676], ["O", 0.1947, 0.4262, 0.5178], ["Ta", 0.3321, 0.2482, 0.8144], ["Ta", 0.1033, 0.721, 0.742], ["O", 0.7639, 0.0956, 0.6306], ["O", 0.4319, 0.2718, 0.5336], ["Ta", 0.2187, 0.7437, 0.3409], ["Ta", 0.3046, 0.5737, 0.6369], ["O", 0.5523, 0.7256, 0.7956], ["Sc", 0.9421, 0.0692, 0.3641], ["O", 0.9161, 0.8809, 0.3852], ["Ta", 0.677, 0.1002, 0.7588], ["O", 0.2141, 0.8764, 0.2895], ["O", 0.6461, 0.9065, 0.7059], ["O", 0.3475, 0.0936, 0.8399], ["O", 0.3942, 0.5726, 0.6987], ["O", 0.1273, 0.2477, 0.709], ["O", 0.0979, 0.8201, 0.8003], ["Ta", 0.6219, 0.0003, 0.3562], ["Sc", 0.9979, 0.1798, 0.7752], ["O", 0.2346, 0.6291, 0.2907], ["O", 0.0713, 0.9348, 0.4933], ["Sc", 0.4837, 0.2277, 0.4054], ["O", 0.3026, 0.1747, 0.7432], ["Ta", 0.525, 0.2031, 0.6465], ["Ta", 0.3925, 0.0423, 0.2943], ["O", 0.4643, 0.3901, 0.8619], ["O", 0.8583, 0.5387, 0.66], ["O", 0.3131, 0.9393, 0.5364], ["O", 0.4025, 0.5358, 0.444], ["O", 0.7921, 0.742, 0.8244], ["O", 0.294, 0.391, 0.6252], ["O", 0.5516, 0.3912, 0.6778], ["O", 0.7805, 0.9951, 0.3103], ["Sc", 0.2819, 0.0969, 0.4999], ["O", 0.5637, 0.7943, 0.3557], ["Sc", 0.5771, 0.5439, 0.8167], ["O", 0.0353, 0.719, 0.3645], ["O", 0.126, 0.3734, 0.428], ["O", 0.9991, 0.3585, 0.8151], ["O", 0.6091, 0.1681, 0.3767], ["O", 0.3113, 0.2465, 0.4325], ["O", 0.0054, 0.0643, 0.6357], ["O", 0.9751, 0.0842, 0.4484], ["O", 0.7002, 0.2218, 0.811], ["Sc", 0.6403, 0.4034, 0.5245], ["O", 0.3976, 0.6181, 0.5728], ["H", 0.0228, 0.8003, 0.3599], ["H", 0.7443, 0.914, 0.2884], ["H", 0.2813, 0.5762, 0.2984], ["H", 0.4699, 0.1469, 0.2003], ["H", 0.566, 0.791, 0.8229], ["H", 0.0811, 0.4001, 0.8367], ["H", 0.1, 0.9517, 0.9235], ["H", 0.39, 0.0451, 0.8234]]}, "definitions": "The barrier for holes is the channel's valence edge less the insulator's, and that for electrons is the insulator's conduction edge less the channel's. By our own rule, the glass's valence edge passes over one filled level for every 20 anions, which in oxides usually puts it 0.2 to 0.7 eV under the highest, and with nitrogen can put it further. Its conduction edge passes over up to as many empty levels that are spread over fewer than ten atoms.", "run_times": ["r²SCAN and HSE06 on the channel in our DFT code, 2 runs (3 to 12 atoms): 8 to 30 s each on 16 vCPUs (AMD EPYC, Intel Xeon).", "melt, quench and vibrations of the glass with PET-MAD, 6 runs (102 atoms): 1,487 to 1,581 s each on 4 vCPUs (AMD EPYC).", "r²SCAN relaxation of the glass in our DFT code, 6 runs (102 atoms): 207 to 460 s each on 16 vCPUs (AMD EPYC).", "levels of the glass in our DFT code, once with HSE06 and twice with dielectric-dependent PBE0, 6 runs (102 atoms): 228 to 411 s each on 16 vCPUs (AMD EPYC).", "melt and quench of the film with PET-MAD, 16 runs (126 atoms): 1,460 to 3,200 s each on 4 vCPUs (AMD EPYC).", "relaxation of the sheet on the film with PET-MAD and D3, 16 runs (162 atoms): 313 to 910 s each on 4 vCPUs (AMD EPYC).", "r²SCAN+rVV10 relaxation of the stack in our DFT code, 15 runs (162 atoms): 59 to 222 s each on 16 vCPUs (AMD EPYC, Intel Xeon).", "r²SCAN+rVV10 relaxation of the stack in our DFT code, with no result as it stopped with an error, 2 runs: 212 to 232 s each on 16 vCPUs (Intel Xeon)."]}